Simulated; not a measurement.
{"material": "PdSn on BAs(001)", "family": "metallic compounds on III–V and II–VI semiconductors", "design": {"semiconductor": "BAs", "face": "(001)", "contact": "PdSn"}, "name": "PdSn on BAs(001)", "semiconductor": "BAs", "semiconductor_face": "(001)", "contact": "PdSn", "contact_structure": "relaxed from COD 9008938", "contact_space_group": "Pnma", "spin": "none, so any magnetic order is left out", "terminating_element": null, "segregated_element": null, "method": "Periodic cells of alternating semiconductor and contact, each with two interfaces and its own orientation of the contact, which takes the strain. The learned potential PET-MAD chose each cell's endings and arrangement. Our DFT code then relaxed all but the semiconductor's middle in r²SCAN (PAW, 480 eV). A barrier joins r²SCAN's Fermi level to the bulk's HSE06 band edges through the electrostatic potential in that middle, with spin–orbit coupling in the valence edge. It and the interface energy are means of the cell's two interfaces. The interface energy is against the bulk semiconductor and the strained contact, whose strain energy is the learned potential's, at the chemical potentials given, which are in the middle of any range that is left free, and against the pure element for any added atoms. That with no reservoir has each cell at the potentials that favour it least, of those that the two crystals allow. A relaxation has settled once its forces are under 0.12 eV/Å and the next step promises under 0.03 eV, or once they are under 0.35 eV/Å and two steps have gained under 0.03 eV.", "check_against_measurements": {"summary": "This method failed its comparison with measurements on such contacts. Against 47 published barriers of cleanly laid contacts on III–V crystals, nearly all pure metals and two on an antimony-covered face, it was 0.30 eV off (root mean square), and 0.19 eV too low on average. The difference between two contacts on one crystal was 0.22 eV off, which is worse than the 0.17 eV of predicting none, though the difference between two semiconductors under one metal did beat that. These compounds, the ordered alloys and interface energies are unchecked. So these values are this method's, and aren't known to be a real contact's.", "properties": {}}, "notes": ["with one cell, the barrier is that of the arrangement found, and another search could give a different one", "arsenic's chemical potential is against its layers as r²SCAN relaxed them, which lie much further apart than in grey arsenic", "every interface is clean and at 0 K; the search lets the outer 3 to 4 Å of each crystal mix, which for a reactive metal can take up most or all of the contact, as that may be only 11 Å thick", "the search is short and can miss the lowest arrangement, and the barriers have no image lowering or band bending", "the k-mesh is shifted to leave out the zone's centre, so states at a band's very edge aren't sampled; a negative barrier means that the Fermi level lies in the band, and its size is rough", "VASP supplied the band edges' small steps from the k-mesh to the true extrema, and the spin–orbit shift"], "caution": "Some of these results are doubtful; see the notes after them.", "electron_barrier_eV": 1.42, "hole_barrier_eV": 0.34, "hse06_band_gap_eV": 1.76, "interface_energy_J_per_m2": 0.8, "interface_energy_with_no_reservoir_J_per_m2": 0.87, "values_are": "means over the cells", "cells_without_a_result": 0, "barrier_standard_error_eV": 0.14, "barrier_standard_error_is": "from the 0.14 eV by which such a contact's cells usually scatter", "chemical_potentials_against_the_elements_eV": {"B": -0.1, "As": -0.1, "Pd": -0.57, "Sn": -0.57}, "cells": [{"contact_face": "(101)", "contact_strains_percent": [4.3, -5.8], "area_angstrom2": 68.7, "formula": "As60B54Pd24Sn24", "electron_barrier_eV": 1.42, "hole_barrier_eV": 0.34, "interface_energy_J_per_m2": 0.8, "rough_electron_barriers_at_the_semiconductors_upper_and_lower_faces_from_the_field_in_its_middle_eV": [1.48, 1.37], "k_mesh": [4, 4, 1], "largest_force_eV_per_angstrom": 0.071, "relaxation_settled": true, "thickest_mixed_layer_angstrom": 0.0, "contact_atoms": 48, "contact_atoms_over_3.6_angstrom_from_the_semiconductors": 32, "structure_from_the_learned_potential": {"lattice_angstrom": [[3.384, 6.769, 0.0], [-6.769, 6.769, 0.0], [3.811, -1.338, 37.796]], "species": ["Pd", "Sn", "Pd", "Sn", "Pd", "Pd", "Sn", "Sn", "Sn", "Sn", "Sn", "Pd", "Pd", "Pd", "Pd", "Sn", "As", "As", "As", "As", "As", "As", "B", "B", "B", "B", "B", "B", "As", "As", "As", "As", "As", "As", "B", "B", "B", "B", "B", "B", "As", "As", "As", "As", "As", "As", "B", "B", "B", "B", "B", "B", "As", "As", "As", "As", "As", "As", "B", "B", "B", "B", "B", "B", "As", "As", "As", "As", "As", "As", "B", "B", "B", "B", "B", "B", "As", "As", "As", "As", "As", "As", "B", "B", "B", "B", "B", "B", "As", "As", "As", "As", "As", "As", "B", "B", "B", "B", "B", "B", "As", "As", "As", "As", "As", "As", "B", "B", "B", "B", "B", "B", "As", "As", "As", "As", "As", "As", "B", "B", "B", "B", "B", "B", "As", "As", "As", "As", "As", "As", "Pd", "Pd", "Sn", "Pd", "Sn", "Pd", "Sn", "Sn", "Sn", "Sn", "Pd", "Pd", "Sn", "Pd", "Sn", "Pd", "Pd", "Pd", "Pd", "Pd", "Sn", "Sn", "Sn", "Sn", "Sn", "Sn", "Sn", "Sn", "Pd", "Pd", "Pd", "Pd"], "cartesian_positions_angstrom": [[-4.685, 6.038, -16.46], [1.607, 3.694, -16.516], [-1.023, 2.972, -16.393], [-0.418, 0.282, -16.221], [-2.583, 9.842, -16.166], [0.332, 6.103, -16.466], [-2.176, 5.256, -15.705], [-0.134, 8.638, -15.506], [-3.531, 7.778, -14.558], [0.07, 2.427, -13.983], [-1.536, 10.976, -13.846], [-5.946, 6.654, -13.784], [-4.292, 10.291, -13.784], [-1.116, 6.726, -13.818], [-2.272, 3.533, -13.729], [1.458, 5.959, -13.68], [-5.124, 7.168, -11.396], [-1.639, 7.208, -11.41], [-5.008, 9.726, -11.368], [-1.744, 2.961, -11.358], [-1.686, 9.742, -11.3], [1.684, 7.199, -11.238], [-3.379, 6.85, -10.251], [0.006, 3.307, -10.226], [-3.368, 10.058, -10.14], [0.012, 0.099, -10.136], [-0.012, 10.054, -10.133], [-0.016, 6.879, -10.13], [-3.379, 5.086, -9.098], [-0.005, 5.078, -9.089], [-3.382, 11.847, -9.065], [-3.383, 8.438, -8.888], [0.008, 1.714, -8.878], [-0.007, 8.466, -8.837], [-1.694, 5.077, -7.848], [-5.072, 5.083, -7.845], [1.69, 5.076, -7.845], [-5.072, 8.463, -7.715], [-1.685, 1.703, -7.702], [-1.703, 8.455, -7.697], [1.696, 6.746, -6.582], [1.697, 3.412, -6.582], [-5.077, 6.746, -6.581], [-1.696, 10.182, -6.581], [-1.694, 3.417, -6.577], [-1.692, 6.739, -6.576], [-6.768, 6.75, -5.383], [0.002, 3.405, -5.385], [0.002, 6.751, -5.383], [-3.387, 3.403, -5.383], [-3.386, 6.751, -5.382], [-3.385, 10.177, -5.382], [0.001, 1.694, -4.199], [0.002, 5.078, -4.178], [0.001, 8.462, -4.198], [-3.386, 5.078, -4.177], [-3.384, 8.463, -4.198], [-3.384, 11.848, -4.176], [-5.077, 5.077, -2.992], [-5.077, 8.461, -2.992], [1.692, 5.077, -2.992], [-1.692, 1.692, -2.992], [-1.692, 5.077, -2.992], [-1.692, 8.461, -2.992], [-5.077, 6.769, -1.795], [-5.077, 10.154, -1.795], [1.692, 6.769, -1.795], [-1.692, 3.384, -1.795], [-1.692, 6.769, -1.795], [-1.692, 10.154, -1.795], [-3.384, 3.384, -0.598], [-3.384, 6.769, -0.598], [-3.384, 10.154, -0.598], [-6.769, 6.769, -0.598], [0.0, 3.384, -0.598], [0.0, 6.769, -0.598], [-3.384, 5.077, 0.598], [-3.384, 8.461, 0.598], [-3.384, 11.846, 0.598], [0.0, 1.692, 0.598], [0.0, 5.077, 0.598], [0.0, 8.461, 0.598], [-1.692, 1.692, 1.795], [-1.692, 5.077, 1.795], [-1.692, 8.461, 1.795], [-5.077, 5.077, 1.795], [-5.077, 8.461, 1.795], [1.692, 5.077, 1.795], [-1.692, 3.384, 2.992], [-1.692, 6.769, 2.992], [-1.692, 10.154, 2.992], [-5.077, 6.769, 2.992], [-5.077, 10.154, 2.992], [1.692, 6.769, 2.992], [-6.767, 6.754, 4.185], [-0.0, 3.382, 4.178], [-0.005, 6.779, 4.184], [-3.388, 3.396, 4.191], [-3.385, 6.768, 4.196], [-3.381, 10.141, 4.192], [0.006, 1.681, 5.364], [-0.008, 5.081, 5.363], [-0.015, 8.48, 5.382], [-3.39, 5.085, 5.406], [-3.378, 8.453, 5.403], [-3.367, 11.826, 5.388], [1.687, 5.048, 6.532], [-1.692, 1.712, 6.535], [-1.685, 5.116, 6.584], [-5.086, 8.411, 6.579], [-1.689, 8.489, 6.62], [-1.69, 11.823, 6.636], [1.699, 6.762, 7.673], [1.662, 3.343, 7.723], [-1.692, 3.413, 7.739], [-1.663, 6.814, 7.814], [-5.081, 6.736, 7.843], [-1.704, 10.15, 7.896], [-0.011, 3.372, 8.921], [0.088, 6.797, 8.939], [3.303, 6.753, 8.957], [-3.506, 10.138, 9.012], [-3.311, 3.376, 9.044], [-3.343, 6.765, 9.032], [0.247, 5.081, 10.095], [-0.273, 1.688, 10.125], [0.486, 8.436, 10.176], [-3.886, 11.845, 10.144], [-3.584, 8.45, 10.21], [-3.074, 5.082, 10.182], [-1.351, 5.158, 12.104], [-5.346, 8.231, 12.068], [-2.293, 9.288, 12.392], [-0.007, 8.076, 12.542], [-4.292, 5.782, 12.387], [-3.387, 11.682, 12.557], [0.874, 3.928, 12.929], [2.496, 7.29, 13.252], [-2.13, 3.144, 13.996], [-0.742, 6.415, 14.444], [-3.255, 5.337, 14.84], [-1.207, 9.037, 15.078], [-3.88, 8.018, 14.686], [0.387, 2.232, 15.02], [-2.462, 11.415, 15.144], [1.74, 5.29, 15.072], [-5.133, 6.749, 16.722], [-3.84, 9.744, 16.803], [-2.175, 3.002, 16.785], [-0.154, 6.727, 17.056], [2.429, 7.378, 16.804], [0.411, 4.073, 17.011], [-1.284, 9.004, 17.777], [-2.701, 5.575, 17.43], [-4.571, 8.173, 18.875], [-2.588, 11.588, 18.586], [-0.974, 2.832, 19.424], [0.502, 6.45, 19.809], [3.105, 7.034, 19.598], [1.7, 4.018, 19.454], [-0.032, 10.756, 19.529], [-2.093, 7.036, 19.566]]}, "structure_relaxed_in_r2scan": {"lattice_angstrom": [[3.384, 6.769, 0.0], [-6.769, 6.769, 0.0], [3.989, -1.378, 37.796]], "species": ["Pd", "Sn", "Pd", "Sn", "Pd", "Pd", "Sn", "Sn", "Sn", "Sn", "Sn", "Pd", "Pd", "Pd", "Pd", "Sn", "As", "As", "As", "As", "As", "As", "B", "B", "B", "B", "B", "B", "As", "As", "As", "As", "As", "As", "B", "B", "B", "B", "B", "B", "As", "As", "As", "As", "As", "As", "B", "B", "B", "B", "B", "B", "As", "As", "As", "As", "As", "As", "B", "B", "B", "B", "B", "B", "As", "As", "As", "As", "As", "As", "B", "B", "B", "B", "B", "B", "As", "As", "As", "As", "As", "As", "B", "B", "B", "B", "B", "B", "As", "As", "As", "As", "As", "As", "B", "B", "B", "B", "B", "B", "As", "As", "As", "As", "As", "As", "B", "B", "B", "B", "B", "B", "As", "As", "As", "As", "As", "As", "B", "B", "B", "B", "B", "B", "As", "As", "As", "As", "As", "As", "Pd", "Pd", "Sn", "Pd", "Sn", "Pd", "Sn", "Sn", "Sn", "Sn", "Pd", "Pd", "Sn", "Pd", "Sn", "Pd", "Pd", "Pd", "Pd", "Pd", "Sn", "Sn", "Sn", "Sn", "Sn", "Sn", "Sn", "Sn", "Pd", "Pd", "Pd", "Pd"], "cartesian_positions_angstrom": [[-4.702, 6.018, -16.416], [1.602, 3.695, -16.534], [-1.013, 2.982, -16.382], [-0.435, 0.27, -16.246], [-2.601, 9.84, -16.148], [0.314, 6.1, -16.506], [-2.165, 5.283, -15.672], [-0.14, 8.637, -15.643], [-3.527, 7.796, -14.521], [0.086, 2.386, -14.007], [-1.534, 10.918, -13.816], [-5.904, 6.624, -13.808], [-4.318, 10.303, -13.796], [-1.057, 6.811, -13.852], [-2.286, 3.43, -13.782], [1.499, 6.0, -13.662], [-5.137, 7.153, -11.384], [-1.643, 7.185, -11.402], [-5.002, 9.727, -11.359], [-1.734, 2.979, -11.358], [-1.682, 9.734, -11.278], [1.678, 7.2, -11.216], [-3.382, 6.842, -10.248], [0.017, 3.31, -10.228], [-3.365, 10.064, -10.132], [0.006, 0.086, -10.126], [-0.005, 10.063, -10.133], [-0.02, 6.873, -10.123], [-3.378, 5.085, -9.077], [-0.001, 5.075, -9.07], [-3.383, 11.844, -9.041], [-3.383, 8.434, -8.888], [0.012, 1.716, -8.878], [-0.005, 8.467, -8.838], [-1.69, 5.075, -7.838], [-5.07, 5.082, -7.834], [1.69, 5.074, -7.832], [-5.069, 8.462, -7.713], [-1.684, 1.704, -7.703], [-1.701, 8.455, -7.697], [1.698, 6.748, -6.579], [1.696, 3.407, -6.576], [-5.075, 6.747, -6.577], [-1.696, 10.179, -6.577], [-1.694, 3.413, -6.573], [-1.69, 6.741, -6.573], [-6.766, 6.751, -5.38], [0.001, 3.404, -5.382], [0.004, 6.753, -5.382], [-3.388, 3.401, -5.381], [-3.383, 6.751, -5.381], [-3.385, 10.176, -5.379], [-0.0, 1.693, -4.196], [0.003, 5.078, -4.177], [0.0, 8.461, -4.195], [-3.386, 5.076, -4.177], [-3.384, 8.462, -4.196], [-3.384, 11.847, -4.175], [-5.077, 5.077, -2.992], [-5.077, 8.461, -2.992], [1.692, 5.077, -2.992], [-1.692, 1.692, -2.992], [-1.692, 5.077, -2.992], [-1.692, 8.461, -2.992], [-5.077, 6.769, -1.795], [-5.077, 10.154, -1.795], [1.692, 6.769, -1.795], [-1.692, 3.384, -1.795], [-1.692, 6.769, -1.795], [-1.692, 10.154, -1.795], [-3.384, 3.384, -0.598], [-3.384, 6.769, -0.598], [-3.384, 10.154, -0.598], [-6.769, 6.769, -0.598], [0.0, 3.384, -0.598], [0.0, 6.769, -0.598], [-3.384, 5.077, 0.598], [-3.384, 8.461, 0.598], [-3.384, 11.846, 0.598], [0.0, 1.692, 0.598], [0.0, 5.077, 0.598], [0.0, 8.461, 0.598], [-1.692, 1.692, 1.795], [-1.692, 5.077, 1.795], [-1.692, 8.461, 1.795], [-5.077, 5.077, 1.795], [-5.077, 8.461, 1.795], [1.692, 5.077, 1.795], [-1.692, 3.384, 2.992], [-1.692, 6.769, 2.992], [-1.692, 10.154, 2.992], [-5.077, 6.769, 2.992], [-5.077, 10.154, 2.992], [1.692, 6.769, 2.992], [-6.768, 6.756, 4.184], [-0.001, 3.383, 4.178], [-0.006, 6.781, 4.183], [-3.387, 3.398, 4.19], [-3.386, 6.768, 4.194], [-3.382, 10.142, 4.191], [-0.0, 1.682, 5.364], [-0.01, 5.083, 5.361], [-0.016, 8.482, 5.38], [-3.393, 5.086, 5.406], [-3.384, 8.452, 5.4], [-3.373, 11.827, 5.387], [1.681, 5.053, 6.529], [-1.696, 1.714, 6.536], [-1.688, 5.118, 6.581], [-5.092, 8.415, 6.576], [-1.693, 8.49, 6.613], [-1.695, 11.824, 6.632], [1.694, 6.763, 7.674], [1.654, 3.346, 7.715], [-1.697, 3.418, 7.738], [-1.665, 6.815, 7.808], [-5.091, 6.739, 7.835], [-1.712, 10.15, 7.885], [-0.016, 3.385, 8.919], [0.079, 6.803, 8.942], [3.302, 6.75, 8.96], [-3.514, 10.15, 9.0], [-3.324, 3.369, 9.04], [-3.354, 6.772, 9.018], [0.246, 5.08, 10.077], [-0.285, 1.691, 10.094], [0.474, 8.44, 10.174], [-3.894, 11.84, 10.144], [-3.587, 8.461, 10.192], [-3.121, 5.094, 10.17], [-1.382, 5.186, 12.047], [-5.388, 8.232, 12.026], [-2.269, 9.279, 12.35], [0.008, 8.061, 12.547], [-4.32, 5.769, 12.386], [-3.417, 11.66, 12.566], [0.826, 3.935, 12.91], [2.512, 7.301, 13.228], [-2.15, 3.138, 14.042], [-0.787, 6.422, 14.462], [-3.294, 5.345, 14.869], [-1.242, 9.042, 15.063], [-3.892, 8.011, 14.719], [0.395, 2.238, 15.008], [-2.482, 11.43, 15.162], [1.73, 5.316, 15.023], [-5.137, 6.734, 16.794], [-3.809, 9.747, 16.815], [-2.136, 3.009, 16.793], [-0.111, 6.708, 17.056], [2.442, 7.381, 16.745], [0.464, 4.071, 17.007], [-1.217, 8.994, 17.743], [-2.648, 5.577, 17.427], [-4.53, 8.2, 18.904], [-2.563, 11.53, 18.6], [-0.922, 2.828, 19.417], [0.562, 6.444, 19.822], [3.151, 7.008, 19.492], [1.731, 4.021, 19.48], [0.018, 10.74, 19.504], [-2.011, 7.047, 19.54]]}}], "notes_on_the_results": {"notes": ["in cell 1 the two interfaces together are rich in the semiconductor's anions, as the search could choose among a face's endings and add atoms; a real contact with fewer to draw on could have another barrier", "the search could add or remove atoms at the chemical potentials given, as if from a reservoir, and the interface energy includes what that gained; had the two crystals been their only source, with pure elements left over, the same cells would give 0.87 J/m², or less if those elements reacted in turn"]}, "run_times": ["structure search with the learned potential PET-MAD (162 atoms): 898 s on 16 vCPUs (AMD EPYC).", "r²SCAN relaxation in our DFT code (162 atoms): 182 s on 16 vCPUs (AMD EPYC).", "r²SCAN single point in our DFT code (162 atoms): 1,133 s on 16 vCPUs (AMD EPYC)."]}